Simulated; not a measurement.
{"formula": "GdIrBr6", "space_group": "C2", "property": "effective masses", "method": {"name": "r²SCAN+rVV10 without spin–orbit coupling or phonons, as the bare bands' conductivity masses, averaged over each edge's carriers at 300 K", "program": "The DFT code and BoltzTraP2 26.3.1", "known_error": "We have no test on magnets, whose masses depend strongly on the functional."}, "notes": ["The layers lie in the ab plane.", "A carrier's mass is the harmonic mean over directions.", "The distance to the next band is the least at one k-point, among the states within 0.1 eV of the edge.", "A density-of-states mass is that of one band with both spins which would hold as many carriers.", "Spin–orbit coupling on its heavy atoms can change the masses markedly.", "The moments are held in their order, which a real crystal may have lost at 300 K. Another order, even of nearly the same energy, can halve or double a heavy mass.", "Coordinates of k are in the reciprocal axes of the conventional cell.", "The remaining notes are on the crystal's structure and ground state.", "The gap of a halide in r²SCAN+rVV10 is typically 25 to 35% too narrow, by our tests.", "r²SCAN+rVV10 can choose the wrong magnetic order, or give one to a crystal that really has none."], "caution": "The crystal's structure or ground state is in some doubt; see the notes after the results.", "structure": {"cell": {"a": 6.617, "b": 11.421, "c": 6.64, "beta": 109.1}, "sites": [["Gd", "2a", 0, 0, 0], ["Ir", "2a", 0, 0.332, 0], ["Br", "4c", 0.2258, 0.3258, 0.7611], ["Br", "4c", 0.2216, 0.4866, 0.2438], ["Br", "4c", 0.2385, 0.1842, 0.2473]], "relaxed_in": "r²SCAN+rVV10", "starting_structure": "a calculated one from the Open Quantum Materials Database"}, "values": {"electron_mass_mₑ": 2.2, "electron_masses_by_direction_mₑ": {"at 6° from [101]": 0.98, "along b": 4.0, "at 7° from [10−1]": 16}, "electron_mass_within_layers_mₑ": 3.7, "electron_density_of_states_mass_mₑ": 3.5, "effective_density_of_conduction_states_at_300_K_per_cm3": 1.6e+20, "conduction_bottom_at": "zone-boundary point k = (0, 1, 0.5)", "distance_to_the_next_conduction_band_of_its_spin_eV": 0.11, "distance_to_the_conduction_bottom_of_the_other_spin_eV": 0.05, "hole_mass_mₑ": 2.2, "hole_masses_by_direction_mₑ": {"at 3° from c": 1.4, "at 3° from the normal to the bc plane": 1.8, "along b": 14}, "hole_mass_within_layers_mₑ": 3.1, "hole_density_of_states_mass_mₑ": 3.4, "effective_density_of_valence_states_at_300_K_per_cm3": 1.5e+20, "valence_top_at": "near k = (0.44, 0.07, −0.52)", "distance_to_the_next_valence_band_of_its_spin_eV": 0.19, "distance_to_the_valence_top_of_the_other_spin_eV": 0.03}, "ground_state": {"method": "r²SCAN+rVV10", "program": "dft", "energy_above_hull_meV_per_atom": 50, "magnetic_order": "ferromagnetic", "kind_of_order_is_decided_in_this_method": false}, "notes_on_the_results": {"notes": ["The remaining notes are on the crystal's structure and ground state.", "The magnetic order is undecided, since the lowest states are too close to rank with confidence."]}, "run_times": {"this_property": ["r²SCAN+rVV10 single point with band energies, 6 runs (8 atoms, 192 k-points, spin-polarised): from 22 s (bands at 1 k-point) to 67 s (bands at 320 k-points) on 16 vCPUs (Intel Xeon), summing to 4.8 min.", "BoltzTraP2, band interpolation and Boltzmann transport (8 atoms, 11 bands, 589 irreducible k-points): 9 s on 4 vCPUs (AMD EPYC).", "Together these used 78 vCPU-minutes."]}}